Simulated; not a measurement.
{"formula": "Fe4SnSb12", "space_group": "Im-3", "property": "orbital make-up of the electronic states", "method": {"name": "r²SCAN, with Löwdin's projections of the states", "program": "our DFT code", "known_error": "In our tests on 61 crystals, our DFT code and VASP agreed within 0.05 eV on a centre and 1 point on a share nine times in ten, but another choice of orbitals often changes a share by 10 to 60% of itself, and typically moves a centre by 0.1 eV, or by 0.3 for an early metal's d and 0.7 for a metal's p."}, "notes": ["Our DFT code projects the states on free atoms' orbitals, made orthogonal by Löwdin's method, and our own script averages over energy, so counts and shares are approximate.", "A shell's centre is the mean energy of the middle 80% of its filled states, over all its element's atoms, and its marks are the means around their 10% and 90% points. Its count includes its share of the bonds, so a formally empty shell has one too.", "Energies are from the Fermi level, and states are counted down to −12 eV, or −17 for Sn 5s, Sn 5p, Sb 5s and Sb 5p. A shell may have gaps between its marks, so its centre is a mean and needn't be a level. Weight in a distant band can pull a mark far out, and the centre too.", "Densities of states are of both spins, and are converged to about 5%, except beside narrow peaks and in dips. Those at the Fermi level are averaged over about 0.1 eV, so beside a steep edge they take in its tail.", "The rest of the states lies in shells that aren't named, such as most elements' outer s, or in no orbital, as between the atoms. Most metals' empty p shells aren't projected on, so their neighbours' counts and shares take in part of that weight.", "These states are calculated without spin–orbit coupling, which would split Sb 5p and Sn 5p.", "The remaining notes are on the crystal's structure and ground state.", "r²SCAN puts the magnetic metals Cr, Fe and Co too low in energy beside many of their compounds, so one that has been made can seem unstable, most of all where that element is among its competing phases.", "r²SCAN can give a metal moments that are too large, or that the real one lacks, and can choose the wrong order."], "structure": {"cell": {"a": 9.247}, "sites": [["Fe", "8c", 0.25, 0.25, 0.25], ["Sn", "2a", 0, 0, 0], ["Sb", "24g", 0, 0.1578, 0.3361]], "relaxed_in": "r²SCAN", "starting_structure": "a calculated one from the Alexandria database"}, "values": {"filled_shells": {"Fe 3d": {"electrons_per_atom": 6.9, "centre_eV": -2.0, "lower_mark_eV": -3.7, "upper_mark_eV": -0.5}, "Sn 5s": {"electrons_per_atom": 1.9, "centre_eV": -6.57, "lower_mark_eV": -9.7, "upper_mark_eV": -2.4}, "Sn 5p": {"electrons_per_atom": 2.0, "centre_eV": -3.72, "lower_mark_eV": null, "upper_mark_eV": -0.4}, "Sb 5s": {"electrons_per_atom": 1.7, "centre_eV": -9.29, "lower_mark_eV": -11.6, "upper_mark_eV": -4.8}, "Sb 5p": {"electrons_per_atom": 3.3, "centre_eV": -3.11, "lower_mark_eV": -7.3, "upper_mark_eV": -0.9}}, "states_at_the_fermi_level_per_eV_per_atom": 0.26, "mean_states_per_eV_per_atom_in_ranges_from_the_fermi_level": {"−1.5 to 0 eV": 0.71, "−0.3 to 0 eV": 0.45, "0 to 0.3 eV": 0.27, "0 to 1.5 eV": 0.54}, "shares_at_the_fermi_level_percent": {"Sb 5p": 38, "Fe 3d": 38, "Sn 5p": 12, "Sb 5s": 6, "Sn 5s": 1, "the rest": 5}, "states_at_the_fermi_level_per_eV_per_atom_of_its_element": {"Fe 3d": 0.43, "Sn 5s": 0.048, "Sn 5p": 0.52, "Sb 5s": 0.023, "Sb 5p": 0.14}}, "ground_state": {"method": "r²SCAN", "program": "our DFT code", "energy_above_hull_meV_per_atom": 87, "magnetic_order": "antiferromagnetic"}, "notes_on_the_results": {"notes": ["Part of Sn 5p lies far down, among the s bands, which pull its lower mark down to −10.3 eV, so that isn't given as a value.", "Within 1.5 eV of the Fermi level the density of states, per eV and atom and averaged over about 0.1 eV, is highest (1.03) at the lower end of that range. Within 1.5 eV of the Fermi level it is lowest (0.25) at +0.10 eV."]}, "run_times": {"this_property": ["Our DFT code, r²SCAN single point with density of states (34 atoms, 4×4×4 k-mesh, 7×7×7 k-mesh for the density of states, spin-polarised): 2.3 min on 16 vCPUs (AMD EPYC)."]}}